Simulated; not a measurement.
{"step": "Rh(cyclo[CH2CH2CHCHCH2CHCHCH])(Cp)* → Rh(Cp)* + cyclo[CH2CH2CHCHCH2CHCHCH]*", "abbreviations": {"Cp": "cyclopentadienyl, C5H5"}, "face": "Rh(111)", "about": "Part of a network of reactions for the thermal atomic layer deposition of Rh on itself. The slab was cut from the crystal at rev-vdW-DF2's lattice (a = 3.811 Å), and is 6.6 Å thick, with its lowest 50% of atoms held. In rev-vdW-DF2's tests of this slab with Cl, CO and an adatom, a finer k-mesh than the energies' moved an energy of adsorption by up to 0.01 eV (0.6%), a wider cell (where the site was the same) by 0.04 eV (2.1%), and more held layers by 0.06 eV (3.0%), where the percentages are of those energies' mean size. The clean slab has no moment in rev-vdW-DF2, but r²SCAN+rVV10 has a magnetic state that is 3 meV an atom lower, which isn't used.", "method": "Plane-wave PAW DFT in our DFT code. rev-vdW-DF2 made the structures and vibrations, from starts that learned potentials proposed, and r²SCAN+rVV10, optB88-vdW and RPBE are single points on those structures. optB88-vdW is close kin to rev-vdW-DF2, so their agreement shows little, and RPBE has no dispersion, so it binds large fragments too weakly. A star marks what is adsorbed. Each fragment is alone in its cell on a clean face, where a film that grows is crowded and rough. Energies are electronic, with no zero-point energy unless they say so. The slab is Rh100, with its lowest 50 atoms held, in a cell of 1.57 nm² by 25 Å, with a dipole correction. Its k-mesh is 2×2 shifted for structures and 3×3 for energies, which are extrapolated from a Gaussian smearing of 0.2 eV. Each energy had a search for lower electronic states. rev-vdW-DF2's also tested for a magnet, and the other methods have spin only where it found one. Wavenumbers are with the slab held still, so by the reduced mass the stretch of a bond to one of its atoms is too low, by up to about half where that atom is much the lighter. Reactants and products are each at their lowest found, and apart, from runs that aren't among those timed here. Atoms count as bonded within 1.22 times the sum of their covalent radii plus 0.1 Å, and hollows of different stacking aren't told apart.", "search": "The learned potential PET-MAD began 64 scans, and refined the lowest, which it also tried at 24 other places. Another learned potential climbed from 32 copies of the lowest tops. DFT tried 3 of the lowest paths, and a lower one may exist. Moves between sites and conformers are taken to be faster than the step. One calculator jumped between all these structures, which is the likely cause of any warning on its trajectory's energy.", "known_errors": ["Against 15 barriers of small molecules on Ru, Rh, Ir and NiAl, derived from measurements (three are those of functionals that match molecular beams, one of them RPBE), the mean absolute error was 0.41 eV (46% of the mean size) in rev-vdW-DF2, 0.50 (55%) in r²SCAN+rVV10, 0.35 (39%) in optB88-vdW and 0.16 (18%) in RPBE. On average rev-vdW-DF2 put the 7 from the gas 0.56 eV (77%) too low, the 5 splittings on the surface 0.29 eV (31%) too low and the 3 recombinations 0.28 eV (22%) too high. In rev-vdW-DF2, 29 differences between them of over 0.2 eV (0.87 on average) were 58% off, and 86% had the right sign. So rev-vdW-DF2 missed our pass mark (0.2 eV and 25%, with differences under 50% off and 85% right in sign). RPBE met it. Trends between faces are barely tested. No measured case had a halogen, a precursor or a large ligand, or was on Mo or a silicide.", "In all 26 whole reactions that were checked against tabulated enthalpies (of metal halides, carbonyls and RuO₄), all four methods put the way from the gaseous precursor to the film too far uphill, by a mean 1.6 to 1.9 eV a molecule (47% to 57% of the mean size). Their spread doesn't show this error, and how it's shared among the steps is unknown.", "A random 162 steps were searched again on PET-MAD alone, about three times as hard and from another seed. In rev-vdW-DF2 its top was over 0.1 eV lower (about 14% of a typical barrier) in 24, and that much higher in 11. Only 10 of the lower ones were converged saddles that lead to the products, and those were at most 0.5 eV lower.", "As a test of the program alone, VASP made r²SCAN+rVV10 single points on the same structures for 1099 steps of smaller fragments without spin. Its barriers differed from our DFT code's by a mean 0.004 eV (0.6% of their mean size), and by at most 0.03."], "outcome": "The top is a saddle that was converged on DFT's forces, with a negative curvature along its mode. DFT relaxations from its two sides gave the structures before and after it. Those could stop at 0.05 eV/Å, so either may be a shelf and no true minimum. It's the highest point of a path of several stages, not all of which DFT followed. The saddle's mode hardly changes the reacting Rh–C distance, so it's mainly another motion, such as a turn, a slide or an approach to the slab.", "top_above_the_reactants_eV": {"rev-vdW-DF2": 0.95, "r²SCAN+rVV10": 0.88, "optB88-vdW": 0.93, "RPBE": 1.3, "range": "0.42 eV, 41% of their mean size (0.07 eV without RPBE)"}, "reaction_energy_eV": {"rev-vdW-DF2": -0.26, "r²SCAN+rVV10": -0.31, "optB88-vdW": -0.29, "RPBE": -0.64, "range": "0.38 eV, 101% of their mean size (0.05 eV without RPBE)", "signs": "agree"}, "rates": {"about": "By transition-state theory, at kT/h over the highest in free energy of the top and the two sides, with no tunnelling, diffusion or count of equivalent paths. Where two fragments meet, a constant is per site, and is to be multiplied by both coverages. The adsorbate's atoms vibrate harmonically on a rigid slab, with imaginary modes and those under 50 cm⁻¹ raised to that, which understates the entropy of what is loosely bound.", "°C": [200, 300, 400], "forward": {"rev-vdW-DF2_zero_point_change_to_the_top_eV": -0.03, "rev-vdW-DF2_prefactor_over_the_top_at_300_°C_per_s": "9.9e+11", "log10_rate_constant_per_s": {"rev-vdW-DF2": [2.2, 3.9, 5.1], "r²SCAN+rVV10": [2.9, 4.5, 5.6], "optB88-vdW": [2.4, 4.1, 5.3], "RPBE": [-1.6, 0.8, 2.5], "range": [4.5, 3.7, 3.1], "range_without_RPBE": [0.7, 0.6, 0.5]}}, "backward": {"rev-vdW-DF2_zero_point_change_to_the_top_eV": -0.09, "rev-vdW-DF2_prefactor_over_the_top_at_300_°C_per_s": "7.8e+10", "log10_rate_constant_per_s": {"rev-vdW-DF2": [-1.1, 1.0, 2.5], "r²SCAN+rVV10": [-0.9, 1.1, 2.6], "optB88-vdW": [-1.2, 0.9, 2.4], "RPBE": [-8.9, -5.5, -3.0], "range": [8.0, 6.6, 5.6], "range_without_RPBE": [0.3, 0.2, 0.2]}}}, "in_rev-vdW-DF2": {"apart": {"Rh(cyclo[CH2CH2CHCHCH2CHCHCH])(Cp)*": "Rh to 3 Rh; C to 1 Rh (×7)", "Rh(Cp)*": "Rh to 3 Rh", "cyclo[CH2CH2CHCHCH2CHCHCH]*": "C to 2 Rh; C to 1 Rh (×4)"}, "along_the_path": {"before": {"eV_against_the_top_on_the_structures_mesh": -0.74, "parting_Rh1–C19_Å": 2.1, "bonded": "Rh to 4 Rh; C to 1 Rh (×9)"}, "top": {"eV_against_the_top_on_the_structures_mesh": 0.0, "parting_Rh1–C19_Å": 3.06, "bonded": "Rh to 3 Rh; C to 1 Rh (×9)"}, "after": {"eV_against_the_top_on_the_structures_mesh": -0.76, "parting_Rh1–C19_Å": 3.61, "bonded": "Rh to 3 Rh; C to 2 Rh; C to 1 Rh (×9)"}}, "at_the_top": {"bonds_to_the_slab_Å": {"Rh1–Rh(s)": [2.34, 2.77, 2.93], "C2–Rh(s)": [2.3], "C4–Rh(s)": [2.12], "C9–Rh(s)": [2.18], "C11–Rh(s)": [2.17], "C19–Rh(s)": [2.15], "C23–Rh(s)": [2.18], "C25–Rh(s)": [2.15], "C27–Rh(s)": [2.14], "C29–Rh(s)": [2.19]}, "own_bonds_Å": {"C2–C4": 1.45, "C4–C6": 1.52, "C6–C9": 1.52, "C9–C11": 1.42, "C11–C13": 1.5, "C13–C16": 1.53, "C2–C19": 1.44, "C16–C19": 1.53, "Rh1–C21": 1.97, "C21–C23": 1.49, "C23–C25": 1.48, "C25–C27": 1.44, "C21–C29": 1.49, "C27–C29": 1.48}, "bader_charge_e": -0.35, "bader_charges_e": {"Rh1": 0.12, "C2": -0.12, "C4": -0.07, "C6": 0.06, "C9": -0.09, "C11": -0.09, "C13": 0.04, "C16": 0.04, "C19": -0.09, "C21": -0.08, "C23": -0.08, "C25": -0.1, "C27": -0.1, "C29": -0.09}, "work_function_eV": {"clean": 5.42, "with_it": 4.09}, "d_band_centre_of_the_bonded_atoms_when_clean_eV": -1.77, "largest_move_of_a_slab_atom_Å": 0.32, "wavenumbers_cm-1": "48i 77 84 95 106 110 157 172 188 200 228 256 303 312 316 335 357 361 372 412 438 507 509 563 571 637 662 718 735 743 758 763 789 808 815 827 834 848 870 881 896 900 918 922 959 970 981 983 1001 1007 1018 1058 1129 1151 1168 1178 1185 1194 1222 1236 1254 1274 1280 1295 1306 1330 1336 1346 1366 1378 1388 1398 1427 1444 2673 2677 2734 2803 2876 2882 2914 2925 2931 2945 2953 2992 3045 3046 3058 3093", "structure_Å": "Rh1 0.00 0.00 2.08; C2 3.24 -3.04 2.03; H3 4.23 -2.51 2.01; C4 3.36 -4.48 2.17; H5 4.39 -4.76 2.45; C6 2.34 -5.31 2.92; H7 2.79 -6.30 3.06; H8 2.21 -4.91 3.95; C9 0.97 -5.53 2.30; H10 0.67 -6.59 2.30; C11 -0.12 -4.62 2.31; H12 -1.11 -5.10 2.29; C13 -0.20 -3.28 2.99; H14 -0.79 -3.43 3.92; H15 -0.84 -2.61 2.37; C16 1.07 -2.52 3.38; H17 0.72 -1.55 3.80; H18 1.56 -3.03 4.23; C19 2.14 -2.17 2.35; H20 2.48 -1.13 2.47; C21 -1.53 1.06 2.73; H22 -1.16 0.82 3.77; C23 -1.55 2.48 2.31; H24 -0.90 3.21 2.82; C25 -2.98 2.81 2.11; H26 -3.39 3.78 2.39; C27 -3.75 1.59 2.11; H28 -4.80 1.54 2.41; C29 -2.82 0.46 2.30; H30 -3.19 -0.45 2.78; Rh(s) -2.12 -0.12 0.30; Rh(s) 0.70 -0.10 -0.15; Rh(s) -0.71 2.23 0.32; Rh(s) 1.97 -2.41 0.21; Rh(s) 3.33 -4.80 0.08; Rh(s) 0.60 -4.80 0.27; Rh(s) -3.46 2.25 0.10"}}, "notes": ["Whatever has over nine atoms other than H is in a wider cell than the rest. Each energy is taken against its own cell's clean slab."], "doubts": ["Some of these results are doubtful; see the notes after them."], "notes_on_the_results": {"doubts": ["Rh(cyclo[CH2CH2CHCHCH2CHCHCH])(Cp)* is 0.15 eV higher in rev-vdW-DF2 in the lowest pose found with no bond past the usual limit."]}, "run_times": ["a search for a fragment's poses with the learned potential PET-MAD (130 atoms): 1,270 s on 16 vCPUs (AMD EPYC).", "a search for a step's saddles with the learned potential PET-MAD (130 atoms): 7,571 s on 16 vCPUs (AMD EPYC).", "rev-vdW-DF2 search for a saddle and its ends in our DFT code, with the learned potential PET-MAD choosing the steps (130 atoms): 3,370 s on 16 vCPUs (AMD EPYC).", "rev-vdW-DF2 relaxation of a slab in our DFT code (100 atoms): 59 s on 16 vCPUs (AMD EPYC).", "rev-vdW-DF2 single point on a slab in our DFT code, with a search for lower electronic states, 3 runs (100 to 130 atoms): 37 to 1,488 s each on 16 vCPUs (AMD EPYC).", "r²SCAN+rVV10 single point on a slab in our DFT code, with a search for lower electronic states, 2 runs (100 to 130 atoms): 352 to 748 s each on 16 vCPUs (AMD EPYC).", "optB88-vdW single point on a slab in our DFT code, with a search for lower electronic states, 2 runs (100 to 130 atoms): 75 to 209 s each on 16 vCPUs (AMD EPYC).", "RPBE single point on a slab in our DFT code, with a search for lower electronic states, 2 runs (100 to 130 atoms): 57 to 151 s each on 16 vCPUs (AMD EPYC).", "searches for saddles and their ends with a learned potential, and not DFT (130 atoms): 38 s on one shared H100.", "rev-vdW-DF2 force constants of an adsorbate by finite differences in our DFT code, 5 runs (130 atoms): 1,663 to 2,756 s each on 16 vCPUs (AMD EPYC)."]}